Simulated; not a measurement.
{"formula": "Ca2Cu3O5", "space_group": "Immm", "property": "effective masses", "method": {"name": "r²SCAN without spin–orbit coupling or phonons, as the bare bands' conductivity masses, averaged over each edge's carriers at 300 K", "program": "The DFT code and BoltzTraP2 26.3.1", "known_error": "We have no test on magnets, whose masses depend strongly on the functional."}, "notes": ["A carrier's mass is the harmonic mean over directions.", "The distance to the next band is the least at one k-point, among the states within 0.1 eV of the edge.", "The moments are held in their order, which a real crystal may have lost at 300 K. Another order, even of nearly the same energy, can halve or double a heavy mass.", "The remaining notes are on the crystal's structure and ground state.", "r²SCAN can choose the wrong magnetic order, or give one to a crystal that really has none."], "caution": "Some of these results are doubtful; see the notes after them.", "values": {"electron_mass_mₑ": 2.4, "electron_masses_by_direction_mₑ": {"along b": 0.96, "along a": 9.6, "along c": 13}, "electron_density_of_states_mass_mₑ": 4.7, "effective_density_of_conduction_states_at_300_K_per_cm3": 2.6e+20, "distance_to_the_next_conduction_band_of_its_spin_eV": 0.33, "hole_mass_mₑ": 1.3, "hole_masses_by_direction_mₑ": {"along b": 0.85, "along c": 0.9, "along a": 9.6}, "hole_density_of_states_mass_mₑ": 1.8, "effective_density_of_valence_states_at_300_K_per_cm3": 6.3e+19, "distance_to_the_next_valence_band_of_its_spin_eV": 0.1}, "structure": {"cell": {"a": 3.154, "b": 3.844, "c": 18.49}, "sites": [["Ca", "4i", 0, 0, 0.3965], ["Cu", "2a", 0, 0, 0], ["Cu", "4i", 0, 0, 0.2087], ["O", "2d", 0.5, 0, 0.5], ["O", "4i", 0, 0, 0.1031], ["O", "4j", 0.5, 0, 0.2904]], "relaxed_in": "r²SCAN", "starting_structure": "a calculated one from the Open Quantum Materials Database"}, "ground_state": {"method": "r²SCAN", "program": "dft", "energy_above_hull_meV_per_atom": 62, "magnetic_order": "antiferromagnetic"}, "notes_on_the_results": {"notes": ["The gap of these bands, 0.55 eV, is well under HSE06's, 2.59, but HSE06 can overstate the gaps of such compounds, so either may be the nearer.", "The magnetic cell is twice as large as the crystal's primitive cell. That folds the bands, so the next band can be the same one, brought from another wavevector.", "The remaining notes are on the crystal's structure and ground state.", "Another structure of this formula, one built by analogy in space group Cmmm, lies 34 meV per atom below the crystal.", "Without a U, the gap in r²SCAN of a compound with moments on an open d shell can be several times too narrow."]}, "run_times": {"this_property": ["r²SCAN single point with band energies, 6 runs (20 atoms, 216 k-points, spin-polarised): from 19 s (bands at 1 k-point) to 59 s (bands at 320 k-points) on 16 vCPUs (AMD EPYC), summing to 4.1 min.", "BoltzTraP2, band interpolation and Boltzmann transport (20 atoms, 12 bands, 605 irreducible k-points): 13 s on 4 vCPUs (AMD EPYC).", "Together these used 66 vCPU-minutes."]}}